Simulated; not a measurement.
{"formula": "Sc3HfNi4", "space_group": "I4/mmm", "property": "orbital make-up of the electronic states", "method": {"name": "r²SCAN, with Löwdin's projections of the states", "program": "our DFT code", "known_error": "In our tests on 61 crystals, our DFT code and VASP agreed within 0.05 eV on a centre and 1 point on a share nine times in ten, but another choice of orbitals often changes a share by 10 to 60% of itself, and typically moves a centre by 0.1 eV, or by 0.3 for an early metal's d and 0.7 for a metal's p."}, "notes": ["Our DFT code projects the states on free atoms' orbitals, made orthogonal by Löwdin's method, and our own script averages over energy, so counts and shares are approximate.", "A shell's centre is the mean energy of the middle 80% of its filled states, over all its element's atoms, and its marks are the means around their 10% and 90% points. Its count includes its share of the bonds, so a formally empty shell has one too.", "Energies are from the Fermi level, and states are counted down to −12 eV, or −17 for Sc 3d and Hf 5d. A shell may have gaps between its marks, so its centre is a mean and needn't be a level. Weight in a distant band can pull a mark far out, and the centre too.", "Densities of states are of both spins, and are converged to about 5%, except beside narrow peaks and in dips. Those at the Fermi level are averaged over about 0.1 eV, so beside a steep edge they take in its tail.", "The rest of the states lies in shells that aren't named, such as most elements' outer s, or in no orbital, as between the atoms. Most metals' empty p shells aren't projected on, so their neighbours' counts and shares take in part of that weight.", "The d shell of Sc is wide enough to take in part of the neighbours' states, so its weight in the filled states and at the Fermi level can be too high.", "These states are calculated without spin–orbit coupling, which would split Hf 5d."], "values": {"filled_shells": {"Sc 3d": {"electrons_per_atom": 1.9, "centre_eV": -2.29, "lower_mark_eV": -4.0, "upper_mark_eV": -0.4}, "Hf 5d": {"electrons_per_atom": 3.2, "centre_eV": -2.65, "lower_mark_eV": -4.2, "upper_mark_eV": -0.5}, "Ni 3d": {"electrons_per_atom": 8.9, "centre_eV": -2.2, "lower_mark_eV": -3.1, "upper_mark_eV": -1.2}}, "states_at_the_fermi_level_per_eV_per_atom": 0.7, "mean_states_per_eV_per_atom_in_ranges_from_the_fermi_level": {"−1.5 to 0 eV": 0.63, "−0.3 to 0 eV": 0.68, "0 to 0.3 eV": 0.74, "0 to 1.5 eV": 0.93}, "shares_at_the_fermi_level_percent": {"Ni 3d": 35, "Sc 3d": 29, "Hf 5d": 13, "the rest": 23}, "states_at_the_fermi_level_per_eV_per_atom_of_its_element": {"Sc 3d": 0.53, "Hf 5d": 0.75, "Ni 3d": 0.49}}, "structure": {"cell": {"a": 4.456, "c": 12.627}, "sites": [["Sc", "2a", 0, 0, 0], ["Sc", "4e", 0, 0, 0.2491], ["Hf", "2b", 0, 0, 0.5], ["Ni", "8g", 0, 0.5, 0.1204]], "relaxed_in": "r²SCAN", "starting_structure": "a calculated one from the Alexandria database"}, "ground_state": {"method": "r²SCAN", "program": "our DFT code", "energy_above_hull_meV_per_atom": 19, "magnetic_order": "none"}, "notes_on_the_results": {"notes": ["Within 1.5 eV of the Fermi level the density of states, per eV and atom and averaged over about 0.1 eV, is highest (1.93) at +1.15 eV. It stays above half of that from +0.78 to +1.28 eV. Within 1.5 eV of the Fermi level it is lowest (0.20) at +1.40 eV."]}, "run_times": {"this_property": ["Our DFT code, r²SCAN single point with density of states (8 atoms, 9×9×9 k-mesh, 16×16×16 k-mesh for the density of states): 24 s on 16 vCPUs (AMD EPYC)."]}}